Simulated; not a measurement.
{"formula": "HfO2", "space_group": "P4_2/mnm", "property": "point defect", "of": {"defect": "Al on Hf's site"}, "method": {"name": "DD-RSH-CAM supercell at one k-point, with the atoms held where r²SCAN left them after a search in PBEsol, and corrected for its size", "program": "VASP 6.6.1, with our DFT code for the band gap and the permittivities, and pydefect 0.10.1 for the correction", "known_error": "Four deep acceptors' levels were 0.4 to 1.2 eV deeper than measured."}, "notes": ["Charges from +3 to −1 were calculated, in a supercell of 72 atoms whose images lie 9.7 Å apart. There, at one mean-value k-point, away from Γ, VASP relaxed 15 defect structures with PBEsol, and then, with r²SCAN, the best at each charge that the defect held. A relaxation stops, often at its first step in the second functional, once it is predicted to gain under 4 meV more in the first or 8 meV in the second, and that gain is counted. One that runs out of steps may have up to 50 meV left. The size correction (after Kumagai and Oba) uses a static permittivity of 25 to 29 by axis.", "VASP then ran DD-RSH-CAM on four of the defect's structures and on the perfect cell, with the atoms held. Those are the states that were stable in r²SCAN or might become so, and the hybrid hasn't tested any other charge. The valence-band top is the perfect cell's highest level, moved by r²SCAN's step from its k-point to the true top, and the gap of 6.9 eV is DD-RSH-CAM's by our DFT code. These values leave out spin–orbit coupling, which hardly changes the ground state's gap. DD-RSH-CAM's share of exact exchange falls from 100% at short range to 23% at long range, which is the inverse of the crystal's electronic permittivity, and is half way between at 0.3 Å. Where a band edge is made of d levels whose shell isn't full, DD-RSH-CAM's gap can be far too wide: by 1 to 3 eV in the monoxides from MnO to NiO (Liu et al., 2020, J. Phys.: Condens. Matter 32, 015502). In our tests it is 0.7 eV too wide in TiO₂, whose shell is empty, and in LiCoO₂, whose cobalt has no moment, it is 6.5 eV where HSE06 gives 4.2.", "This Al has no valence electron left to give once the defect's charge is −1, so at +1 the further holes are on the host's atoms. Only the nearest neighbours are listed, so longer bonds may be left out.", "The remaining notes are on the crystal's structure and ground state.", "The gap in r²SCAN is typically 20 to 30% too narrow, by our tests."], "caution": "Some of these results are doubtful; see the notes after them.", "structure": {"cell": {"a": 4.838, "c": 3.22}, "sites": [["Hf", "2a", 0, 0, 0], ["O", "4f", 0.3051, 0.3051, 0]], "relaxed_in": "r²SCAN", "starting_structure": "a calculated one from the Materials Project"}, "values": {"host_band_gap_eV": 6.86, "stable_charges": [1, 0, -1], "further_charges_may_be_stable": true, "transition_levels": [{"charges": "+1/0", "above_valence_band_eV": 1.24, "below_conduction_band_eV": 5.62}, {"charges": "0/-1", "above_valence_band_eV": 1.68, "below_conduction_band_eV": 5.18}]}, "ground_state": {"method": "r²SCAN", "program": "our DFT code", "energy_above_hull_meV_per_atom": 41, "magnetic_order": "none"}, "notes_on_the_results": {"notes": ["As the Fermi level rises through the gap, the defect's charge goes from +1 to 0, then −1. (+1/0) lies 1.24 eV above the valence-band top and 5.62 eV below the conduction-band bottom. (0/−1) lies 1.68 eV above the valence-band top and 5.18 eV below the conduction-band bottom.", "Counting from the valence-band top, the study from r²SCAN's energies, in HSE06's gap of 5.6 eV, has (0/−1) at 0.92 eV. That puts (0/−1) 4.72 eV below HSE06's conduction-band bottom. That study's energy at a charge of 0 isn't plain r²SCAN's, whose self-interaction tends to spread a carrier. The trapped hole's energy is taken from its orbital, as calculated in the same structure without that carrier.", "At a charge of −1, it has 6 O at 2.00 to 2.03 Å, where Hf had 6 O at 2.09 Å. At a charge of 0, with one unpaired electron and 83% of the atoms' spin on one O, it has 6 O at 1.91 to 2.04 Å, where Hf had 6 O at 2.09 Å. At a charge of +1, it has 6 O at 1.84 to 2.04 Å, where Hf had 6 O at 2.09 Å, and lies 0.3 Å off the site, and one O atom has moved 1.0 Å off its site, and two O have formed a bond of 1.53 Å.", "At a charge of +1, DD-RSH-CAM leaves a force of 1.5 eV/Å, net of any in the perfect cell, on an atom, so that state might gain up to some tenths of an eV by relaxing. With self-interaction taken out, the study in r²SCAN traps a hole 0.92 eV from the valence-band top, at a charge of 0. Methods can differ by half an eV or more on such a carrier, even on one structure.", "No starting structure put a second hole into the first one's distortion, so a state with two may lie lower than any here, which would deepen its level or add one.", "In the study in r²SCAN, the last hole at a charge of +1 is bound hardly more deeply, if at all, than one that traps itself in the perfect crystal, which gains 0.31 eV with its self-interaction avoided. So it may belong or pass to the host, and that charge may not be stable.", "The remaining notes are on the crystal's structure and ground state.", "The crystal lies 41 meV per atom above another structure of this formula, a measured one (COD 1528988) in space group P2_1/c."]}, "run_times": {"this_property": ["Our DFT code, r²SCAN DFPT permittivity and Born charges with their ground state (6 atoms, 175 k-points, further k-points of its own for the field's response): 14 s on 4 vCPUs (Intel Xeon).", "Our DFT code, RPA@r²SCAN dielectric matrix at one q-point with its ground state (6 atoms, 8 k-points, 677 empty bands, 150 eV screening cutoff): 10 s on 4 vCPUs (Intel Xeon).", "Our DFT code, DD-RSH-CAM single point (6 atoms, 64 k-points): 13 s on 16 vCPUs (Intel Xeon).", "Our DFT code, DD-RSH-CAM's screened stand-in single point with band energies (6 atoms, 64 k-points, bands at 1 k-point): 16 s on 16 vCPUs (Intel Xeon).", "Our DFT code, r²SCAN single point (6 atoms, 175 k-points): 6 s on 4 vCPUs (Intel Xeon).", "Our DFT code, HSE06 single point with band energies (6 atoms, 64 k-points, bands at 1 k-point): 12 s on 16 vCPUs (Intel Xeon).", "Our DFT code, r²SCAN single point with band energies (6 atoms, 250 k-points, bands at 4 k-points): 4 s on 4 vCPUs (Intel Xeon).", "Our DFT code, r²SCAN DFPT Γ-point phonons, permittivity and Born charges with their ground state (6 atoms, 175 k-points, further k-points of its own for the field's response): 26 s on 4 vCPUs (Intel Xeon).", "pydefect, finite-size charge corrections, 22 runs: 2 to 3 s each on 4 vCPUs (AMD EPYC), summing to 49 s.", "Its runs, timed or not, include those on the perfect crystal, and the semilocal search for the defect's structures."]}}